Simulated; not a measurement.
{"formula": "BaSn3Sb2", "space_group": "C2/m", "property": "plasma frequency and Fermi velocity", "method": {"name": "r²SCAN+rVV10", "program": "The DFT code and BoltzTraP2 26.3.1", "known_error": "In our tests on 28 metals, its plasma frequencies missed the measured ones by 13% in the median and were mostly too high, most of all in the magnets Fe and FeSn, at 1.7 and 2.6 times the measured."}, "notes": ["BoltzTraP2 interpolated the bands from 2871 irreducible k-points. The sums over the Fermi surface are at 300 K, without spin–orbit coupling. The plasma frequency is Drude's, unscreened. All electrons are taken to have one mean free path λ, which isn't calculated. Correlations that make electrons heavier are left out."], "caution": "The crystal's structure or ground state is in some doubt; see the notes after the results.", "structure": {"cell": {"a": 19.251, "b": 4.32, "c": 9.641, "beta": 106.97}, "sites": [["Ba", "4i", 0.1191, 0, 0.0776], ["Sn", "4i", 0.0576, 0, 0.4112], ["Sn", "4i", 0.2998, 0, 0.5866], ["Sn", "4i", 0.3623, 0, 0.3212], ["Sb", "4i", 0.2286, 0, 0.8313], ["Sb", "4i", 0.5131, 0, 0.7928]], "relaxed_in": "r²SCAN+rVV10", "starting_structure": "a calculated one from the Alexandria database"}, "values": {"plasma_frequency_eV": 2.72, "rms_fermi_velocity_1e5_m_per_s": 4.9, "resistivity_times_mean_free_path_1e-16_ohm_m2": 35.7, "lowest_plasma_frequency_eV": 1.62, "highest_plasma_frequency_eV": 3.3, "resistivity_times_mean_free_path_along_best_axis_1e-16_ohm_m2": 25.6, "resistivity_times_mean_free_path_along_worst_axis_1e-16_ohm_m2": 78.9}, "ground_state": {"method": "r²SCAN+rVV10", "program": "dft", "energy_above_hull_meV_per_atom": 79, "magnetic_order": "none"}, "notes_on_the_results": {"notes": ["The plasma frequency is 3.30 eV at 3° from a, 2.96 along b and 1.62 at 3° from the normal to the ab plane, with a root mean square of 2.72. On their own k-mesh, these sums have 0.38 states per eV and atom at the Fermi level.", "The resistivity times λ is 25.6 × 10⁻¹⁶ Ω m² at 3° from a, 31.1 along b and 78.9 at 3° from the normal to the ab plane, with a harmonic mean of 35.7.", "The remaining notes are on the crystal's structure and ground state.", "The crystal's relaxation moved far from the starting structure."]}, "run_times": {"this_property": ["r²SCAN+rVV10 single point with band energies, 10 runs (12 atoms, 108 k-points): from 17 s (bands at 320 k-points) to 3.5 min (bands at 1,435 k-points) on 16 vCPUs, summing to 8.6 min.", "BoltzTraP2, band interpolation and Boltzmann transport, 5 runs (12 atoms): from 3 s (5 bands, 60 irreducible k-points) to 54 s (6 bands, 2,871 irreducible k-points) on 4 vCPUs (AMD EPYC), summing to 74 s.", "Together these used 2.4 vCPU-hours."]}}